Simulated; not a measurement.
{"formula": "SrAs3", "space_group": "C2/m", "property": "phonon-limited electrical resistivity", "method": {"name": "An attempt at harmonic phonons and their coupling to the electrons by linear response in r²SCAN, without spin–orbit coupling, and then at the Boltzmann equation, whose result our own script scales to the converged plasma energy", "program": "dft"}, "notes": ["The second relaxation and the linear response have no dispersion forces."], "caution": "Some of these results are doubtful; see the notes after them.", "values": {"resistivity_300K_microohm_cm": null}, "structure": {"cell": {"a": 9.61, "b": 7.674, "c": 5.88, "beta": 112.77}, "sites": [["Sr", "4i", 0.1634, 0, 0.3344], ["As", "4i", 0.4962, 0, 0.7873], ["As", "8j", 0.1387, 0.2324, 0.8059]], "relaxed_in": "r²SCAN+rVV10", "starting_structure": "a calculated one from the Materials Project"}, "ground_state": {"method": "r²SCAN+rVV10", "program": "dft", "energy_above_hull_meV_per_atom": 0, "magnetic_order": "none"}, "notes_on_the_results": {"notes": ["No value is given. It is a semimetal or a poor metal, with a plasma energy of 0.6 eV in r²SCAN, whose few carriers depend too much on the functional and the mesh.", "The run's numbers follow all the same. They may be far off.", "The DFT code relaxed the crystal again in r²SCAN, where its volume is 2.0% larger. Linear response gave its harmonic phonons and their coupling to the electrons, on a mesh that stands for a supercell 12 Å wide. The electrons' smearing of 0.4 eV, with which the phonons were calculated, can hide a weak charge-density wave. For the sums over the Fermi surface, the phonons and their coupling were interpolated onto a much denser mesh.", "By the Boltzmann equation, phonons give a perfect crystal 166 μΩ cm at 300 K, as the inverse of its mean conductivity. Its principal values are 96.9 along b, 210 at 23° to a and 333 along c.", "Carriers, in r²SCAN: a plasma energy of 0.64 eV, 0.05 states per eV per atom at the Fermi level, and a root mean square speed of 0.29 × 10⁶ m/s. The plasma energy is a root mean square over directions. Its principal values are 0.419 at 12° to c, 0.560 at 35° to a and 0.859 along b. The density of states is averaged over much less than 0.1 eV, and a mean over that range differs from it.", "Scattering: λ = 0.10, and λ_tr = 0.09 with each collision counted by how much it turns the current. Half of λ_tr comes from phonons under 10.7 meV. The lifetime, by Drude's formula, is 72.1 fs.", "In μΩ cm, the resistivity is 1207 λ_tr over the square of the plasma energy in eV, times 0.97 for how fully 300 K excites the phonons, and times 0.63 for the rest: the current favours the states that scatter least, and the bands change within kT of the Fermi level. With only the temperature and the phonons' excitation changed, as in Ziman's formula, it rises by 0.356% per K at 300 K, and falls to 30.2 μΩ cm at 77 K, where that formula errs high. Half of the resistivity at 77 K comes from phonons under 7.5 meV.", "The mean free path, weighted by the current, is 27.0 nm. A square wire 8 nm wide along b, the best of three directions at right angles, would have 238 μΩ cm, if its walls scatter every electron diffusely. Wires in other directions may differ: in our two tests on cubic metals, they gave up to 7% more in NiAl, and about twice as much in ReO₃.", "By Drude's formula, the resistivity is scaled from the plasma energy on the Fermi surface's mesh to the converged one. The mean free path isn't scaled, and its change with the mesh isn't given. With an eighth of the points on the mesh for the Fermi surface, the resistivity comes out 1% higher, and changes by up to 4% along single directions, and the wire's differs by 1%. The density of states on the mesh for the Fermi surface is 14% above the converged one, so λ is probably about as much too high. The figure that is given for the states at the Fermi level is the converged one, and not the mesh's. The phonons' own mesh wasn't refined. The phonons were calculated directly at none of the wavevectors that would double the primitive cell, so an instability there could be missed."], "on_the_method": {"known_error": "In our tests it gave 0.35 to 1.6 times the measured resistivities of 37 compounds, and typically 0.85 times. Those runs had passed the checks that this one failed."}}, "run_times": {"this_property": ["r²SCAN single point (8 atoms, 48 k-points): 8 s on 4 vCPUs (AMD EPYC).", "r²SCAN single point (8 atoms, 441 k-points): 8 s on 16 vCPUs (AMD EPYC).", "r²SCAN relaxation (8 atoms, 196 k-points, 7 steps): 13 s on 16 vCPUs (AMD EPYC).", "r²SCAN DFPT electron–phonon coupling with its ground state, Boltzmann resistivity and Eliashberg equations (8 atoms, 243 k-points, 9-point q-mesh, 4,608-point fine k- and q-mesh): 1.7 h on 60 vCPUs (AMD EPYC).", "Together these used 103 vCPU-hours."]}}